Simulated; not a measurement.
{"formula": "C2H6CsNO4S2", "space_group": "P2_1/c", "property": "effective masses", "method": {"name": "r²SCAN+rVV10 without spin–orbit coupling or phonons, as the bare bands' conductivity masses, averaged over each edge's carriers at 300 K", "program": "The DFT code and BoltzTraP2 26.3.1", "known_error": "We have no test on bands as narrow as its holes', whose masses depend strongly on the functional, and whose real carriers often hop as small polarons, while in our tests the electrons' masses of 12 semiconductors were 8% off HSE06's."}, "notes": ["A carrier's mass is the harmonic mean over directions.", "The distance to the next band is the least at one k-point, among the states within 0.1 eV of the edge.", "Values are capped at 50 mₑ. A heavier mass is only rough, and the interpolation's noise can make it far too light.", "The remaining notes are on the crystal's structure and ground state.", "The gap in r²SCAN+rVV10 is typically 20 to 30% too narrow, by our tests."], "structure": {"cell": {"a": 8.23, "b": 10.515, "c": 10.56, "beta": 118.25}, "sites": [["Cs", "4e", 0.2171, 0.0188, 0.4122], ["C", "4e", 0.1005, 0.674, 0.4354], ["C", "4e", 0.4652, 0.1221, 0.133], ["O", "4e", 0.0066, 0.6459, 0.6364], ["O", "4e", 0.1186, 0.6442, 0.108], ["O", "4e", 0.3246, 0.1737, 0.6813], ["O", "4e", 0.492, 0.6853, 0.1147], ["N", "4e", 0.3388, 0.6707, 0.722], ["H", "4e", 0.0315, 0.2157, 0.1407], ["H", "4e", 0.0979, 0.5705, 0.4284], ["H", "4e", 0.2121, 0.7127, 0.4192], ["H", "4e", 0.3411, 0.0687, 0.1109], ["H", "4e", 0.4137, 0.5611, 0.315], ["H", "4e", 0.4529, 0.1652, 0.0349], ["S", "4e", 0.1371, 0.7178, 0.6087], ["S", "4e", 0.5142, 0.7457, 0.2468]], "relaxed_in": "r²SCAN+rVV10", "starting_structure": "a measured one from the Crystallography Open Database"}, "values": {"electron_mass_mₑ": 0.57, "electron_masses_by_direction_mₑ": {"at 2° from a": 0.55, "along b": 0.56, "at 2° from the normal to the ab plane": 0.6}, "electron_density_of_states_mass_mₑ": 0.56, "effective_density_of_conduction_states_at_300_K_per_cm3": 1e+19, "conduction_bottom_at": "Γ", "distance_to_the_next_conduction_band_eV": 0.57, "hole_mass_mₑ": 7.1, "hole_masses_by_direction_mₑ": {"along b": 2.8, "at 13° from the normal to the bc plane": 20, "at 13° from c": "over 50"}, "hole_density_of_states_mass_mₑ": 8.9, "effective_density_of_valence_states_at_300_K_per_cm3": 6.7e+20, "valence_top_at": "Γ", "distance_to_the_next_valence_band_eV": 0.0}, "ground_state": {"method": "r²SCAN+rVV10", "program": "dft", "energy_above_hull_meV_per_atom": 210, "magnetic_order": "none"}, "notes_on_the_results": {"notes": ["Holes, whose edge lies at Γ: 2.82 mₑ along b, 19.9 at 13° from the normal to the bc plane and 63 at 13° from c, with a harmonic mean of 7.13. Their density-of-states mass, with all bands and valleys, is 8.92 mₑ. At the edge's own wavevector, the next band lies 0.05 eV lower. Among the states within 0.1 eV of the edge, that vertical distance falls to zero."]}, "run_times": {"this_property": ["r²SCAN+rVV10 single point with band energies, 6 runs (64 atoms, 16 k-points): from 12 s (bands at 1 k-point) to 1.9 min (bands at 320 k-points) on 16 vCPUs (AMD EPYC), summing to 7.3 min.", "BoltzTraP2, band interpolation and Boltzmann transport (64 atoms, 9 bands, 428 irreducible k-points): 4 s on 4 vCPUs (AMD EPYC).", "Together these used 2.0 vCPU-hours."]}}